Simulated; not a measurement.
{"subject": "Segregation of Ta to the coincidence interface of Cu(111) with N-terminated WC-type TaN(0001)", "series": ["Guests at the coincidence interface of Cu(111) with N-terminated WC-type TaN(0001), in which the guest changes", "Ta at the interfaces of Cu (fcc), in which the other material or the faces that meet changes"], "method": "Plane-wave PAW r²SCAN, at a cutoff of 510 eV, with no spin–orbit coupling, zero-point energy or entropy. The periodic cell has 147 sites and one guest for every 0.66 nm² of the interface, 8.8 Å from its images. Its size is fixed, and its second interface, whose atoms are held, is 14.0 Å away across the Cu. The learned potential PET-MAD proposed forms at the interface from 19 starts. r²SCAN relaxed 3 of those forms, mostly the likeliest to be lowest. The perfect crystal, in a cell of 108 sites, was searched likewise. The starts had the guest both on sites and in holes, and an atom that it replaces goes to the perfect crystal. A guest beside a vacancy wasn't tried, and a large one may lie lower there. Nor was it tried on the sites of the TaN or inside that, where it may lie lower. Relaxations ran to 0.015 eV/Å, looser than the program's default, on 6 k-points with a Gaussian smearing of 0.25 eV. Each energy is a single point on 35 k-points, at a smearing of 0.15 eV, with a search for lower electronic states, extrapolated to no smearing. In those the program solves a few k-points and interpolates to the rest, which isn't its default, and the search's trials take a coarser mesh. The other cells' meshes are about as dense. The other methods are such single points on r²SCAN's lowest structures, scaled to their own volume of Cu: PBEsol (480 eV, lengths × 0.9964) and RPBE (480 eV, lengths × 1.0269). Neighbours are an element's atoms up to 1.25 times as far as its nearest. A segregation energy is a form's energy less that of the guest's lowest form in the perfect crystal, so a negative one means that the interface binds it. Whether the guest would dissolve or precipitate isn't tested.", "known_errors": "In our tests on 6 cases at interfaces, twice the area moved the lowest segregation energy by 0.04 eV on average (8% of the mean size, and at most 0.11 eV), and the change in the work of separation by 0.07 eV on average (8% of the mean size, and at most 0.18 eV). Harder searches on other potentials found a form over 0.05 eV lower, in the bulk or at the interface, in none of 20 random cases, and on the faces in 4 of 20. None of those tests had a compound wire or SiO2. ", "lab_check": "Too few measurements could be compared to pass or fail our segregation energies at interfaces. Against the only one, a loosely measured enthalpy at Al's interface with Al₂O₃, r²SCAN bound the guest too weakly, by 57% of the measured size.", "clean_interface": {"method": "r²SCAN", "surface_cells_of_wire_and_partner": [4, 3], "angle_between_their_shortest_lattice_vectors_deg": 30.0, "wire_strain_percent": 0, "partner_principal_strains_percent": [-0.6, -0.6], "wire_thickness_A": 14.0, "partner_thickness_A": 9.9, "wire_atoms_in_a_full_layer": 12, "wire_atoms_added_at_the_interface": 0, "wires_outer_layers": [{"atoms": 12, "spacing_from_the_partners_first_layer_A": 1.65}], "pairs_across_the_interface": {"Cu-N": {"shortest_A": 1.88, "within_2.44_A": {"pairs_per_nm2": 31.6, "mean_A": 2.1}}, "Cu-Ta": {"shortest_A": 2.92, "within_3.62_A": {"pairs_per_nm2": 40.6, "mean_A": 3.34}}}, "work_of_parting_one_layer_within_the_wire_J_m2": 3.32, "found_by": "learned potentials' searches over translations and the number of the wire's atoms, with the lowest forms relaxed in r²SCAN. The orientation and termination were chosen, and the interface was kept sharp."}, "doubts": ["Some of these results are doubtful; see the notes after them."], "in_the_perfect_crystal": [{"form": "in place of Cu", "r²SCAN": {"site_without_the_guest": {"neighbours": "12 Cu at a mean 2.53 Å", "Voronoi_volume_A3": 11.4}, "guest_to_neighbours_A": {"Cu": [2.59, 2.59, 2.59, 2.59, 2.59, 2.59, 2.59, 2.59, 2.59, 2.59, 2.59, 2.59]}, "guest_Voronoi_volume_A3": 12.3, "largest_move_of_the_host_A": 0.06, "guest_Bader_charge_e": 1.17, "guest_Hirshfeld_moment_muB": 0.0}, "PBEsol": {"guest_Hirshfeld_moment_muB": 0.0}, "RPBE": {"guest_Hirshfeld_moment_muB": 0.0}}], "at_the_interface": [{"form": "in place of Cu, 0.3 Å from the plane", "such_places_per_nm2": 13.55, "r²SCAN": {"site_without_the_guest": {"neighbours": "2 N at a mean 2.13 Å, 9 Cu at a mean 2.54 Å and 3 Ta at a mean 3.39 Å", "Voronoi_volume_A3": 10.9}, "guest_off_that_site_A": 0.83, "guest_to_neighbours_A": {"N": [1.99, 2.0, 2.07], "Cu": [2.58, 2.67, 2.69, 2.7, 2.7, 2.81, 2.86, 2.92, 3.03]}, "guest_Voronoi_volume_A3": 11.1, "largest_move_of_the_host_A": 0.67, "guest_Bader_charge_e": 1.93, "guest_Hirshfeld_moment_muB": 0.0, "segregation_energy_eV": -3.03}, "PBEsol": {"guest_Hirshfeld_moment_muB": 0.0}, "RPBE": {"guest_Hirshfeld_moment_muB": 0.0}}, {"form": "in place of Cu, 1.0 Å from the plane (the tightest site)", "such_places_per_nm2": 4.52, "r²SCAN": {"site_without_the_guest": {"neighbours": "1 N at a mean 1.88 Å and 9 Cu at a mean 2.50 Å", "Voronoi_volume_A3": 10.5}, "guest_to_neighbours_A": {"N": [1.88], "Cu": [2.55, 2.55, 2.55, 2.55, 2.55, 2.56, 2.61, 2.62, 2.62]}, "guest_Voronoi_volume_A3": 11.4, "largest_move_of_the_host_A": 0.14, "guest_Bader_charge_e": 1.47, "guest_Hirshfeld_moment_muB": 0.0, "segregation_energy_eV": 0.01}}, {"form": "in place of Cu, 2.8 Å from the plane (the roomiest site)", "such_places_per_nm2": 4.52, "r²SCAN": {"site_without_the_guest": {"neighbours": "12 Cu at a mean 2.54 Å", "Voronoi_volume_A3": 11.5}, "guest_to_neighbours_A": {"Cu": [2.57, 2.57, 2.57, 2.59, 2.59, 2.59, 2.6, 2.6, 2.6, 2.61, 2.61, 2.62]}, "guest_Voronoi_volume_A3": 12.3, "largest_move_of_the_host_A": 0.08, "guest_Bader_charge_e": 1.21, "guest_Hirshfeld_moment_muB": 0.0, "segregation_energy_eV": 0.03}}], "lowest_form": {"segregation_energy_eV": {"r²SCAN": -3.03, "PBEsol": -2.94, "RPBE": -3.02}, "agreement": "The methods agree on the sign. In r²SCAN, PBEsol and RPBE the interface binds the guest. They span 0.09 eV, or 3% of the largest."}, "cohesion": {"method": "The cell is parted between its two materials by 13 Å of vacuum, with a dipole correction, and relaxed. The change in the work of separation is the guest's energy on the faces less that in its lowest form at the interface (Rice and Wang's measure), so a positive one strengthens it and a negative one embrittles it. This is ideal brittle parting, with no plasticity, and it matters only as far as the guest gathers there. r²SCAN relaxed 4 of the potential's forms on the faces. The two materials stay joined at the cell's second interface.", "lab_check": "This sort missed its lab check, of the sign of a guest's effect on adhesion. With the guest in the lowest form that counted on either face, r²SCAN (in some cases r²SCAN+rVV10) had the right sign in 12 of 13 cases where it lowers a measured adhesion, and in 6 of 11 where it raises one (3 of 11 before we found values on oxides' faces unsound, and stopped counting them). With the guest kept on the wire's face those were 9 of 13 and 9 of 11. Most of the measurements are loose, and a bare face can be far more reactive than a real one.", "doubts": ["Some of these results are doubtful; see the notes after them."], "with_the_guest_on_the_face_of_the_wire": {"form": "in place of Cu, 1.9 Å beneath the outermost plane of the face of Cu", "r²SCAN": {"site_without_the_guest": {"neighbours": "12 Cu at a mean 2.52 Å", "Voronoi_volume_A3": 11.3}, "guest_to_neighbours_A": {"Cu": [2.55, 2.55, 2.55, 2.58, 2.58, 2.58, 2.58, 2.58, 2.58, 2.66, 2.66, 2.66]}, "guest_Voronoi_volume_A3": 12.3, "largest_move_of_the_host_A": 0.19, "guest_Bader_charge_e": 1.21, "guest_Hirshfeld_moment_muB": 0.0, "change_in_work_function_eV": -0.02, "segregation_energy_eV": -0.02}, "PBEsol": {"guest_Hirshfeld_moment_muB": 0.0}, "RPBE": {"guest_Hirshfeld_moment_muB": 0.0}, "change_in_work_of_separation_eV_per_guest": {"r²SCAN": 3.01, "PBEsol": 2.92, "RPBE": 3.01}, "at_this_coverage": {"r²SCAN": {"J_m2": 0.73, "percent_of_the_clean_work": 30.5}}, "agreement": "The methods agree on the sign. In r²SCAN, PBEsol and RPBE it raises the work of this parting, which isn't the easiest. They span 0.09 eV, or 3% of the largest."}, "with_the_guest_on_the_face_of_the_other_material": {"form": "added, 1.1 Å beyond the outermost plane of the face of TaN", "r²SCAN": {"guest_to_neighbours_A": {"N": [1.9, 1.9, 1.9]}, "largest_move_of_the_host_A": 0.19, "guest_Bader_charge_e": 2.01, "guest_Hirshfeld_moment_muB": 0.24, "change_in_work_function_eV": -2.27, "segregation_energy_eV": -3.47}, "PBEsol": {"guest_Hirshfeld_moment_muB": 0.0}, "RPBE": {"guest_Hirshfeld_moment_muB": 0.05}, "change_in_work_of_separation_eV_per_guest": {"r²SCAN": -0.44, "PBEsol": -0.33, "RPBE": 0.25}, "at_this_coverage": {"r²SCAN": {"J_m2": -0.11, "percent_of_the_clean_work": -4.5}}, "agreement": "The methods disagree on the sign. In r²SCAN and PBEsol it lowers the work of separation of the interface. In RPBE it raises the work of separation of the interface. They span 0.69 eV, or 157% of the largest."}, "notes_on_the_results": {"doubts": ["So its faces are metastable, and the value of a guest that disturbs them is unsure by up to about 1.1 eV."]}}, "structure": {"about": "The lowest form at the interface, relaxed in r²SCAN, in Å, from the guest outwards. The interface is normal to z.", "cell": [[7.585, 4.379, 0.0], [-7.585, 4.379, 0.0], [0.0, 0.0, 23.935]], "atoms": "Ta 0.00 0.00 0.00; N 1.61 0.08 1.16; N -0.90 -1.36 1.15; N -0.88 1.50 1.12; Cu -1.23 2.16 -0.70; Cu -2.59 -0.10 -0.63; Cu -1.22 -2.33 -0.59; Cu 2.64 -0.10 -0.57; Cu 1.39 2.22 -0.64; Cu 1.38 -2.36 -0.63; Cu -1.16 0.52 -2.56; Cu 1.35 0.56 -2.53; Ta 0.77 -1.37 2.47; Ta 0.77 1.58 2.43; Ta -1.79 0.11 2.42; Cu 0.12 -1.63 -2.55; N 1.60 -2.80 1.21; N 1.60 3.03 1.15; N -3.45 0.11 1.15; Cu 0.11 2.74 -2.64; Cu -2.41 -1.64 -2.63; Cu 2.62 -1.63 -2.62; Ta 3.30 0.11 2.42; Ta -1.77 -2.82 2.41; N 1.59 0.12 3.90; N -0.94 -1.34 3.90; Ta -1.77 3.02 2.39; N -0.93 1.57 3.89; Cu -3.73 2.11 -0.57; Cu 0.07 4.30 -0.52; Cu 3.89 2.02 -0.63; N 4.12 -1.34 1.15; Cu -2.45 2.74 -2.64; N 4.13 1.57 1.20; Cu -3.73 0.57 -2.61; Cu 2.68 2.74 -2.63; Cu 3.92 0.52 -2.58; Cu 0.14 1.19 -4.64; Cu -1.11 -1.00 -4.65; Cu 1.40 -0.99 -4.65; Cu -4.96 -0.12 -0.36; N 1.60 -2.81 3.89; Ta -4.30 -1.35 2.37; Ta -4.29 1.58 2.37; Cu 5.15 -0.13 -0.33; N 1.59 3.04 3.88; N -3.46 0.12 3.88; Cu -2.38 1.19 -4.65; Cu 2.67 1.18 -4.64; Ta 0.75 -1.33 5.32; Ta 0.75 1.59 5.31; Ta -1.79 0.13 5.31; Cu 0.14 -3.19 -4.62; N 4.13 -1.34 3.88; Cu -1.12 3.39 -4.66; N 4.12 1.58 3.88; Cu 1.42 3.38 -4.66; Cu -3.64 -0.99 -4.67; Cu 3.93 -0.99 -4.67; Ta 3.27 0.13 5.31; Ta -1.78 -2.79 5.31; Ta -1.78 3.05 5.30; Cu 0.18 -0.34 -6.70; Cu -6.21 0.50 -2.57; N 6.66 0.11 1.16; Cu -4.92 1.20 -4.66; N 1.58 0.14 6.73; N -0.95 -1.32 6.73; Cu 6.42 0.52 -2.55; Ta -4.31 -1.33 5.30; N -0.95 1.60 6.72; Ta -4.31 1.59 5.30; Cu -1.08 1.85 -6.71; Cu 5.20 1.19 -4.64; Cu 1.45 1.85 -6.70; Cu -2.34 -0.35 -6.70; Cu 2.71 -0.34 -6.70; Cu -1.08 -2.53 -6.69; Ta -6.84 0.11 2.38; Cu 1.44 -2.53 -6.71; N 1.58 -2.79 6.72; N 1.58 3.06 6.72; N -3.48 0.14 6.72; N 6.65 0.12 3.88; Cu 0.19 4.04 -6.70; Cu -3.61 1.85 -6.71; N 4.11 -1.32 6.72; Cu 3.98 1.85 -6.71; N 4.11 1.60 6.72; Cu -4.87 -0.34 -6.71; Ta 0.73 -1.31 8.21; Ta 0.73 1.61 8.21; Ta -1.80 0.14 8.21; Cu 5.24 -0.34 -6.71; Ta -6.84 0.13 5.30; Cu -1.04 0.30 -8.76; Ta 3.25 0.14 8.21; Ta -1.79 -2.77 8.21; Cu 1.49 0.31 -8.74; Ta -1.80 3.07 8.21; Cu 0.22 -1.87 -8.76; Cu 0.23 2.50 -8.76; Cu -2.30 -1.88 -8.76; Ta -4.33 -1.31 8.21; Cu 2.76 -1.88 -8.76; Cu -2.31 2.51 -8.77; Ta -4.32 1.61 8.21; Cu -3.57 0.31 -8.74; N 6.64 0.13 6.72; Cu 2.75 2.50 -8.76; N -0.96 1.61 9.36; N -0.96 -1.31 9.46; N 1.57 0.15 9.47; Cu 4.01 0.30 -8.76; N 1.57 -2.77 9.36; N 1.57 3.07 9.46; N -3.48 0.15 9.47; N 4.10 1.61 9.36; N 4.10 -1.31 9.46; Cu -6.10 0.30 -8.76; Ta -6.86 0.14 8.21; Cu 0.27 0.94 -10.78; Cu 6.55 0.31 -8.74; Cu -1.00 -1.23 -10.86; Cu 1.54 -1.22 -10.80; Cu 0.33 -0.63 11.03; Cu -2.29 0.96 -10.80; Cu 2.77 0.97 -10.80; Cu 1.52 1.61 11.03; Cu -2.19 -0.54 11.03; Cu -0.98 3.16 -10.80; Cu 0.24 -3.41 -10.79; Cu -0.96 1.61 11.23; Cu 2.87 -0.54 11.03; Cu 1.53 3.15 -10.86; Cu -1.01 -2.77 11.03; Cu -3.51 -1.22 -10.80; N 6.63 0.15 9.47; Cu 4.06 -1.23 -10.86; Cu 1.57 -2.77 11.23; Cu 0.34 3.84 11.03; Cu -3.54 1.61 11.03; Cu -4.78 0.94 -10.78; Cu -4.72 -0.63 11.03; Cu 5.33 0.94 -10.78; Cu 4.10 1.61 11.23; Cu 5.39 -0.63 11.03"}, "notes_on_the_results": {"doubts": ["A form that counts at the interface moves three or more of the host's atoms by over 0.6 Å in this narrow cell, so its energy may depend on the coverage. ", "In its lowest form at the interface the two sides have sheared by 0.5 Å, which one atom couldn't do to a wide interface, so its energy depends on the cell's coverage."]}, "run_times": ["relaxations with the learned potential PET-MAD, which propose the guest's sites, 3 runs (108 to 147 atoms): 130 to 325 s each on 16 vCPUs (AMD EPYC).", "r²SCAN relaxation, 6 runs (108 to 147 atoms): 95 to 726 s each on 8 vCPUs (AMD EPYC).", "r²SCAN single point, with a search for lower electronic states, in the DFT code, 2 runs (108 to 147 atoms): 36 to 69 s each on one H200.", "r²SCAN single point, with a search for lower electronic states, in the DFT code (108 atoms): 426 s on 16 vCPUs (AMD EPYC).", "PBEsol stresses of the perfect crystal, for its lattice, in the DFT code (1 atoms): 4 s on 16 vCPUs (AMD EPYC).", "PBEsol single point, with a search for lower electronic states, in the DFT code, 2 runs (108 to 147 atoms): 577 to 635 s each on 16 vCPUs (AMD EPYC, Intel Xeon).", "PBEsol single point, with a search for lower electronic states, in the DFT code, 3 runs (108 to 147 atoms): 22 to 58 s each on one H200.", "RPBE stresses of the perfect crystal, for its lattice, in the DFT code (1 atoms): 5 s on 16 vCPUs (AMD EPYC).", "RPBE single point, with a search for lower electronic states, in the DFT code, 2 runs (108 to 147 atoms): 306 to 1,175 s each on 16 vCPUs (AMD EPYC, Intel Xeon).", "RPBE single point, with a search for lower electronic states, in the DFT code, 4 runs (108 to 148 atoms): 30 to 106 s each on one H100.", "r²SCAN relaxation, 3 runs (147 atoms): 459 to 731 s each on 16 vCPUs (AMD EPYC).", "r²SCAN single point, with a search for lower electronic states, in the DFT code, 3 runs (147 atoms): 883 to 1,115 s each on 32 vCPUs (AMD EPYC 9755).", "RPBE single point, with a search for lower electronic states, in the DFT code, 2 runs (147 atoms): 35 to 98 s each on one H200.", "r²SCAN relaxation, in which at least one calculation stopped for want of memory: 234 s on 8 vCPUs (AMD EPYC).", "r²SCAN relaxation (147 atoms): 21 s on one H200.", "r²SCAN relaxation, in which at least one calculation stopped for want of memory, 4 runs: 533 to 1,141 s each on 16 vCPUs (AMD EPYC, Intel Xeon).", "r²SCAN relaxation, 3 runs (147 to 148 atoms): 663 to 2,777 s each on 32 vCPUs (Intel Xeon).", "r²SCAN relaxation, 2 runs (147 atoms): 20 to 35 s each on one H100.", "r²SCAN single point, with a search for lower electronic states, in the DFT code, 4 runs (147 to 148 atoms): 165 to 218 s each on one H100.", "PBEsol single point, with a search for lower electronic states, in the DFT code, 3 runs (147 to 148 atoms): 43 to 49 s each on one H100."]}